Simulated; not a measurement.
{"formula": "NaIn2PuBr6", "space_group": "R3", "property": "magnetic ground state among collinear orders", "method": {"name": "r²SCAN+rVV10", "program": "dft", "known_error": "On compounds of Ce, Yb and the actinides in our tests, it told rightly whether a magnet has a net moment or is an antiferromagnet in 29 of 41, and gave moments to 30 of 43 that have no magnetic order."}, "notes": ["The moments are spins alone, and a site's is that within a sphere whose radius is about 0.4 of its atom's shortest bond.", "The values with spin–orbit coupling rest on a further run, with no atom moved and the spins started along c. All the others leave it out. A small change in an actinide's spin doesn't show that the coupling matters little.", "A partly filled 5f shell has several states in r²SCAN, and a calculation can end in one that is up to 0.1 eV per atom above the lowest, with another gap and another ranking of the magnetic orders.", "The moments on plutonium are the spins alone, without the orbital moment, which opposes the spin and is usually as large or larger. The real moments on plutonium, and their order, may be quite different, or they may vanish. With five 5f electrons plutonium's real moment is about 1 μB at most, and with six it is zero, so a larger spin here doesn't mean a larger real moment.", "r²SCAN puts the filled 5f levels of plutonium too high and the empty ones too low, so the real gap may be much wider than r²SCAN's, as it was by 1.5 to 2 eV in our tests of three dioxides.", "With spin–orbit coupling a gap in r²SCAN+rVV10 is usually too narrow, so it needn't be nearer the real one than the gap without."], "caution": "Some of these results are doubtful; see the notes after them.", "structure": {"cell": {"a": 7.937, "c": 18.821}, "sites": [["Na", "3a", 0, 0, 0], ["In", "3a", 0, 0, 0.2212], ["In", "3a", 0, 0, 0.7282], ["Pu", "3a", 0, 0, 0.5048], ["Br", "9b", 0.0099, 0.4157, 0.7616], ["Br", "9b", 0.0228, 0.6084, 0.2649]], "relaxed_in": "r²SCAN+rVV10", "starting_structure": "a calculated one from the Alexandria database"}, "values": {"magnetic_order": "ferromagnetic", "kind_of_order_is_decided_in_this_method": false, "net_moment_μB_per_formula_unit": 5.0, "magnetisation_T": 0.17, "site_moments_μB": {"Pu": 4.79}, "with_spin_orbit": {"sizes_of_spin_moments_μB": {"Pu": 4.62}, "net_spin_moment_μB_per_formula_unit": 4.86}, "without_it_on_the_same_k_points": {"sizes_of_spin_moments_μB": {"Pu": 4.79}, "net_spin_moment_μB_per_formula_unit": 5.0}, "list_of_orders_from_another_structure_or_filling": [{"order": "spins opposed in 2/3 of the Pu–Pu pairs at 7.86 Å and 1/3 at 7.89 Å", "energy_meV_per_magnetic_atom": -37}, {"order": "spins opposed in 2/3 of the Pu–Pu pairs at 7.86 Å and 2/3 at 7.89 Å", "energy_meV_per_magnetic_atom": -35}, {"order": "parallel spins", "energy_meV_per_magnetic_atom": 0}, {"order": "spins opposed in none of the Pu–Pu pairs at 7.86 Å and all at 7.89 Å", "energy_meV_per_magnetic_atom": 0.4}]}, "ground_state": {"method": "r²SCAN+rVV10", "program": "dft", "energy_above_hull_meV_per_atom": 39}, "notes_on_the_results": {"notes": ["By their coarse meshes of k-points, the list's energies can be several meV off.", "The magnetic order is undecided, since the lowest states are too close to rank with confidence. One of them has opposed spins and no net moment, and the values are for another.", "This is the lowest state found from eight collinear starts. The list's distances and energies, per Pu, are from rougher runs with fewer k-points, on the structure to which parallel spins first relaxed. With the two compared states relaxed and with the full k-points, the best other state lies 0.3 meV per Pu higher.", "Parallel spins gain 62 meV per Pu by a distortion that changes the crystal's symmetry, to which an opposed order led, and the comparison allows for that. Much of that gain may come from another filling of the f orbitals, and not from the atoms' moves.", "A distortion to a lower symmetry strains the crystal by up to 0.4% and shifts atoms by up to 0.02 Å, which is averaged out in the structure that is given. Before that averaging, Pu has 6 Br at 2.84 to 2.88 Å.", "The list is from before parallel spins gained 62 meV per Pu, so its differences hold much of that gain, and aren't couplings of the spins."]}}